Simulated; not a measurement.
{"formula": "C14H11CdClN4S", "space_group": "P-1", "property": "Bader charges", "method": {"name": "r²SCAN+rVV10, with Bader's analysis of the density", "program": "our DFT code", "known_error": "In our tests on over 100 crystals, our DFT code's and VASP's mean charges of an element differed by 0.01 e in the median, and by about 0.3 e at most, in perchlorates, where our DFT code's match a calculation with all the electrons."}, "notes": ["Sites are numbered by element in the order of the structure's list, and are given only where an element's atoms differ by 0.05 e or more.", "A Bader charge is not an oxidation state: in a salt it's usually smaller, and in an alloy it also counts how the atoms share the space.", "Our own script averages the atoms' charges, and gives any maximum of the density on a bond between two like atoms of a non-metal or metalloid to those atoms.", "The remaining notes are on the crystal's structure and ground state.", "The gap in r²SCAN+rVV10 is typically 20 to 30% too narrow, by our tests."], "structure": {"cell": {"a": 8.266, "b": 9.539, "c": 10.586, "alpha": 69.95, "beta": 66.72, "gamma": 87.59}, "sites": [["Cd", "2i", 0.2241, 0.117, 0.3883], ["C", "2i", 0.117, 0.0307, 0.1036], ["C", "2i", 0.1258, 0.3368, 0.8321], ["C", "2i", 0.1366, 0.4791, 0.7362], ["C", "2i", 0.1669, 0.1907, 0.0705], ["C", "2i", 0.1678, 0.3161, 0.9531], ["C", "2i", 0.1922, 0.6029, 0.7597], ["C", "2i", 0.2329, 0.5834, 0.8766], ["C", "2i", 0.2485, 0.3876, 0.1022], ["C", "2i", 0.3033, 0.4683, 0.175], ["C", "2i", 0.3477, 0.6237, 0.1239], ["C", "2i", 0.3537, 0.4402, 0.3828], ["C", "2i", 0.3746, 0.0306, 0.6585], ["C", "2i", 0.3943, 0.6855, 0.2071], ["C", "2i", 0.3967, 0.593, 0.34], ["N", "2i", 0.215, 0.2374, 0.1579], ["N", "2i", 0.2206, 0.4411, 0.975], ["N", "2i", 0.3088, 0.3794, 0.3037], ["N", "2i", 0.3179, 0.0889, 0.57], ["H", "2i", 0.0221, 1.0027, 0.8198], ["H", "2i", 0.0847, 0.239, 0.8177], ["H", "2i", 0.1023, 0.4986, 0.6433], ["H", "2i", 0.1386, 0.0098, 0.0036], ["H", "2i", 0.1947, 0.9592, 0.1574], ["H", "2i", 0.202, 0.716, 0.6842], ["H", "2i", 0.276, 0.6772, 0.8942], ["H", "2i", 0.3475, 0.6976, 0.0208], ["H", "2i", 0.3538, 0.3611, 0.4848], ["H", "2i", 0.4283, 0.8055, 0.1692], ["H", "2i", 0.429, 0.6386, 0.4088], ["S", "2i", 0.4506, 0.9517, 0.784], ["Cl", "2i", 0.1019, 0.8412, 0.464]], "relaxed_in": "r²SCAN+rVV10", "starting_structure": "a measured one from the Crystallography Open Database"}, "values": {"mean_charges_e": {"Cd": 1.26, "C": 0.27, "N": -1.34, "H": 0.08, "S": 0.14, "Cl": -0.68}, "charges_of_unlike_sites_e": {"C1": -0.01, "C2": -0.01, "C3": -0.02, "C4": 0.55, "C5": 0.31, "C6": 0.02, "C7": 0.36, "C8": 0.97, "C9": 0.55, "C10": -0.02, "C11": 0.55, "C12": 0.56, "C13": -0.02, "C14": -0.01, "N1": -1.29, "N2": -1.35, "N3": -1.31, "N4": -1.41, "H1": 0.05, "H2": 0.09, "H3": 0.08, "H4": 0.04, "H5": 0.06, "H6": 0.12, "H7": 0.11, "H8": 0.07, "H9": 0.09, "H10": 0.09, "H11": 0.07}, "mean_basin_volumes_Å3": {"Cd": 15.7, "C": 10.3, "N": 14.7, "H": 6.4, "S": 29.5, "Cl": 32.3}}, "ground_state": {"method": "r²SCAN+rVV10", "program": "our DFT code", "energy_above_hull_meV_per_atom": 223, "magnetic_order": "none"}, "notes_on_the_results": {"notes": ["The basins leave out 2% of the cell, where the density is under 0.001 electrons per bohr³."]}, "run_times": {"this_property": ["Our DFT code, r²SCAN+rVV10 single point with Bader charges (64 atoms, 64 k-points): 54 s on 16 vCPUs (AMD EPYC)."]}}